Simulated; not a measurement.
{"formula": "VSi2", "space_group": "P6_422", "property": "relaxed structure and ground state", "method": {"name": "OFR2", "program": "VASP 6.6.1", "in_general": "The crystal is relaxed with density functional theory in VASP, a plane-wave PAW code, using OFR2, a meta-GGA functional that takes the density's Laplacian in place of the orbitals' kinetic energy, with spin. DFT starts from a learned potential's guess (PET-MAD or PET-OMat) where that lies near the starting structure, and from the starting structure too where the guess goes far. A few collinear magnetic orders are tried wherever a moment survives, and the relaxation keeps the starting symmetry unless such an order lowers it. All this is at 0 K, for perfectly ordered crystals, without zero-point energy, spin–orbit coupling, a Hubbard U or long-range dispersion forces. VASP gives the energies, forces and stresses, and our own optimiser moves the atoms and the cell, with the stress corrected for the finite cutoff. In our tests 14 of 17 magnets with up to four atoms gave a result, for 4 to 38 core-hours each, and most larger ones hadn't after three hours on 16 CPUs. Its stress missed its energy's slope by enough to move the volumes of elemental H, Mn and Fe by 4 to 5%, and its forces on Zr were noisy by up to 0.08 eV/Å. Two elements that it doesn't take here converged in it to energies that seem too low by over 0.1 eV per atom, and a compound could do the same.", "caveats": ["In our tests this functional took one or more elements, which it isn't run on, to energies that seem too low by over 0.1 eV per atom. A compound could do the same."]}, "values": {"volume_Å3_per_atom": 12.47, "density_g_per_cm3": 4.75, "formation_energy_eV_per_atom": -0.44, "band_gap_eV": 0.0, "magnetic_order": "none"}, "structure": {"cell": {"a": 4.526, "c": 6.325}, "sites": [["V", "3c", 0.5, 0, 0], ["Si", "6i", 0.1629, 0.3258, 0]], "relaxed_in": "OFR2", "starting_structure": "a measured one from the Crystallography Open Database", "before_relaxation": {"space_group": "P6_422", "cell": {"a": 4.573, "c": 6.374}, "sites": [["V", "3c", 0.5, 0, 0], ["Si", "6i", 0.1626, 0.3252, 0]]}}, "measured": ["Measured at an unlisted temperature: a = 4.573 Å and c = 6.374 Å (Materials Research Society Symposia Proceedings 646 N4.3.1, 2001; COD 1532198). The relaxed volume is 2.8% smaller. In the measured cell, the relaxed fractional coordinates put every atom within 0.01 Å of its measured place."], "notes_on_the_results": {"notes": ["Relaxed VSi₂: space group P6_422, 9 atoms in the primitive cell, 12.47 Å³ per atom, 4.75 g/cm³", "Neighbours: V has 10 Si (4 at 2.49, 4 at 2.60 and 2 at 2.64 Å) and 4 V at 3.09 Å. Si has 5 Si (2 at 2.46, 1 at 2.55 and 2 at 2.64 Å) and 5 V (2 at 2.49, 2 at 2.60 and 1 at 2.64 Å).", "Formation energy: −0.440 eV per atom, from bcc V (space group Im-3m) and Si (space group Fd-3m).", "Magnetism: no moments. No lower state came from starting with parallel or opposed spins. The first, coarse run had moments, which died in the relaxation.", "Band gap (OFR2): none, so it is a metal. The density of states at the Fermi level, averaged over about 0.1 eV, is 0.66 per eV per atom."]}, "run_times": {"this_calculation": ["VASP, OFR2 single point, 11 runs: from 43 s (9 atoms, 245 k-points, light settings) to 5.2 min (18 atoms, 147 k-points, spin-polarised, light settings) on 4 vCPUs, summing to 24 min.", "VASP, OFR2 single point, 3 runs (18 atoms, spin-polarised, light settings): from 2.8 min (147 k-points) to 8.1 min (120 k-points) on 16 vCPUs, summing to 15 min.", "The learned potential PET-OMat, finite-difference Hessian to precondition DFT's relaxation, 3 runs (9 atoms): 8 s each on 4 vCPUs (AMD EPYC), summing to 24 s.", "VASP, OFR2 relaxation, 3 runs (9 atoms): from 2.2 min (567 k-points, 3 steps) to 5.2 min (245 k-points, spin-polarised, 4 steps) on 16 vCPUs (AMD EPYC), summing to 13 min.", "VASP, OFR2 single point with band energies (9 atoms, 567 k-points, bands at 109 k-points): 3.7 min on 16 vCPUs (Intel Xeon).", "Together these used 10 vCPU-hours."]}}